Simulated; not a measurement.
{"formula": "RbCaF3", "space_group": "Pm-3m", "property": "the elastic constants, and the bulk, shear and Young's moduli, in a hybrid", "method": {"name": "small strains in a hybrid, starting from the crystal as relaxed in r²SCANh", "program": "dft", "run_in": "r²SCANh", "as_run": ["The DFT code strained the relaxed crystal in r²SCANh. Its stresses are corrected for a coarse k-mesh by runs of r²SCAN."], "in_general": "The crystal is strained slightly along each independent direction, in the hybrid that relaxed it and its own magnetic order. Each cell's atoms are relaxed on a coarse k-mesh, and r²SCAN's change of stress on a fine one corrects for that, except in a magnetic or correlated insulator, or where a strain nearly closes r²SCAN's gap. The moduli are Hill's means at 0 K. The DFT code relaxes the crystal and each strained cell's atoms, and gives the stresses. Our own scripts combine them and fit the constants."}, "notes": ["The DFT code strained the relaxed crystal in r²SCANh. Its stresses are corrected for a coarse k-mesh by runs of r²SCAN."], "values": {"bulk_modulus_in_GPa": 56, "shear_modulus_in_GPa": 30, "Young's_modulus_in_GPa": 76}, "structure": {"cell": {"a": 4.444}, "sites": [["Rb", "1a", 0, 0, 0], ["Ca", "1b", 0.5, 0.5, 0.5], ["F", "3c", 0, 0.5, 0.5]], "relaxed_in": "r²SCANh", "starting_structure": "a measured one from the Crystallography Open Database"}, "notes_on_the_results": {"notes": ["Elastic constants in GPa (atoms relaxed under strains of about 1%): C₁₁ = 123, C₁₂ = 22.2, C₄₄ = 21.0.", "A polycrystal, by Hill's mean: bulk modulus 55.7 GPa, shear modulus 30.1 GPa, Young's modulus 76.4 GPa, Poisson's ratio 0.27.", "Held at the hybrid's lattice and not its own, and with its atoms relaxed, r²SCAN gives a bulk modulus of 56.1 GPa and a shear modulus of 30.0 GPa."]}, "run_times": {"this_calculation": ["r²SCAN relaxation in a fixed cell for the elastic constants, 3 runs (5 atoms, 256 k-points, 1 step): 5 to 6 s each on 4 vCPUs (Intel Xeon), summing to 17 s.", "r²SCANh relaxation in a fixed cell for the elastic constants, 2 runs (5 atoms, 32 k-points, 1 step): 4 to 5 s each on 16 vCPUs (AMD EPYC).", "r²SCAN single point for the elastic constants, 4 runs (5 atoms): from 3 s (32 k-points) to 5 s (256 k-points) on 4 vCPUs (Intel Xeon), summing to 17 s.", "Together these used 4.7 vCPU-minutes."]}}